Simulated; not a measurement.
{"formula": "C14H8Cl2FeN5S2", "space_group": "P-1", "property": "Bader charges", "method": {"name": "r²SCAN+rVV10, with Bader's analysis of the density", "program": "our DFT code", "known_error": "In our tests on over 100 crystals, our DFT code's and VASP's mean charges of an element differed by 0.01 e in the median, and by about 0.3 e at most, in perchlorates, where our DFT code's match a calculation with all the electrons."}, "notes": ["Sites are numbered by element in the order of the structure's list, and are given only where an element's atoms differ by 0.05 e or more.", "A Bader charge is not an oxidation state: in a salt it's usually smaller, and in an alloy it also counts how the atoms share the space.", "Our own script averages the atoms' charges, and gives any maximum of the density on a bond between two like atoms of a non-metal or metalloid to those atoms.", "The remaining notes are on the crystal's structure and ground state.", "Without a U, the gap in r²SCAN+rVV10 of a compound with moments on an open d shell can be several times too narrow.", "r²SCAN+rVV10 can choose the wrong magnetic order, or give one to a crystal that really has none."], "caution": "Some of these results are doubtful; see the notes after them.", "values": {"mean_charges_e": null}, "structure": {"cell": {"a": 7.255, "b": 8.165, "c": 15.96, "alpha": 104.35, "beta": 89.24, "gamma": 116.15}, "sites": [["Fe", "2i", 0.0903, 0.1911, 0.328], ["C", "2i", 0.0071, 0.2534, 0.1535], ["C", "2i", 0.0369, 0.1755, 0.6205], ["C", "2i", 0.1119, 0.8483, 0.9318], ["C", "2i", 0.1293, 0.7858, 0.003], ["C", "2i", 0.1473, 0.3668, 0.6373], ["C", "2i", 0.1577, 0.0538, 0.8495], ["C", "2i", 0.1714, 0.2354, 0.7566], ["C", "2i", 0.2166, 0.0388, 0.9333], ["C", "2i", 0.2249, 0.535, 0.2535], ["C", "2i", 0.2577, 0.9209, 0.0761], ["C", "2i", 0.3452, 0.1743, 0.0059], ["C", "2i", 0.3531, 0.6175, 0.3926], ["C", "2i", 0.3646, 0.112, 0.0775], ["C", "2i", 0.4363, 0.7932, 0.3794], ["N", "2i", 0.0254, 0.8741, 0.7974], ["N", "2i", 0.051, 0.1016, 0.687], ["N", "2i", 0.1209, 0.436, 0.1742], ["N", "2i", 0.224, 0.2173, 0.8329], ["N", "2i", 0.2339, 0.4729, 0.3223], ["H", "2i", 0.0598, 0.9176, 0.4391], ["H", "2i", 0.0438, 0.6382, 0.002], ["H", "2i", 0.1577, 0.4554, 0.5955], ["H", "2i", 0.2747, 0.8778, 0.1333], ["H", "2i", 0.3754, 0.5866, 0.4527], ["H", "2i", 0.4262, 0.3226, 0.0071], ["H", "2i", 0.4632, 0.213, 0.1357], ["H", "2i", 0.4632, 0.0726, 0.5759], ["S", "2i", 0.2732, 0.4594, 0.7402], ["S", "2i", 0.3647, 0.7785, 0.2752], ["Cl", "2i", 0.1025, 0.7551, 0.5696], ["Cl", "2i", 0.3929, 0.2187, 0.3787]], "relaxed_in": "r²SCAN+rVV10", "starting_structure": "a measured one from the Crystallography Open Database"}, "ground_state": {"method": "r²SCAN+rVV10", "program": "our DFT code", "energy_above_hull_meV_per_atom": 272, "magnetic_order": "antiferromagnetic"}, "notes_on_the_results": {"notes": ["A run for this analysis departs from the ground state's: a moment differs by 1.28 μB. So one of the two isn't converged, or they are in different states. For that reason its figures, which follow, don't count as the crystal's values.", "Bader charges, in e, as each element's mean: Fe +1.46, C +0.34, N −1.30, H +0.11, S +0.35 and Cl −0.60.", "Where an element's atoms differ, their charges by site are: C1 +1.14, C2 +0.48, C3 −0.02, C4 +0.00, C5 −0.24, C6 +1.14, C7 +1.01, C8 −0.02, C9 +1.00, C10 −0.02, C11 +0.00, C12 +0.49, C13 −0.02, C14 −0.24, N1 −1.23, N2 −1.31, N3 −1.34, N4 −1.34, N5 −1.31, H1 +0.13, H2 +0.07, H3 +0.17, H4 +0.06, H5 +0.14, H6 +0.08, H7 +0.06 and H8 +0.16.", "The atoms' regions have mean volumes, in Å³, of: Fe 10.5, C 9.7, N 14.9, H 6.7, S 24.6 and Cl 33.3. They leave out 4% of the cell, where the density is under 0.001 electrons per bohr³."]}, "run_times": {"this_property": ["Our DFT code, r²SCAN+rVV10 single point with Bader charges, with its SCF unconverged (128 atoms, 36 k-points, spin-polarised): 53 min on 16 vCPUs (Intel Xeon).", "Our DFT code, r²SCAN+rVV10 single point with Bader charges (128 atoms, 36 k-points, spin-polarised): 43 min on 32 vCPUs (Intel Xeon).", "Together these used 37 vCPU-hours."]}}